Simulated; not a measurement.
{"formula": "Li7Ge2", "space_group": "Cmmm", "property": "electric field gradients and quadrupole couplings", "method": {"name": "r²SCAN", "program": "dft", "known_error": "In our tests on 74 crystals, 83 quadrupole couplings of various elements lay typically 10% from the measured ones, and within 25% four times in five, though small ones can be far off."}, "notes": ["The gradients are for atoms at rest. Vzz is the tensor's principal value of largest size. A coupling is the size of eQVzz/h, for the isotope's tabulated quadrupole moment Q (Stone, IAEA, INDC(NDS)-0833, 2021). A site's number counts its element's sites in the structure's order.", "The remaining notes are on the crystal's structure and ground state.", "A real form can lie above another if it is made at high pressure or temperature. DFT can also misrank two forms, as r²SCAN puts rutile above anatase, and hcp Co above bcc."], "caution": "Some of these results are doubtful; see the notes after them.", "structure": {"cell": {"a": 9.16, "b": 13.179, "c": 4.477}, "sites": [["Li", "2a", 0, 0, 0], ["Li", "2c", 0.5, 0, 0.5], ["Li", "4g", 0.3399, 0, 0], ["Li", "4j", 0, 0.1722, 0.5], ["Li", "8p", 0.1831, 0.161, 0], ["Li", "8q", 0.1574, 0.3423, 0.5], ["Ge", "4h", 0.154, 0, 0.5], ["Ge", "4i", 0, 0.3204, 0]], "relaxed_in": "r²SCAN", "starting_structure": "a calculated one from the Materials Project"}, "values": {"sites": {"Li1": {"Vzz_1e21_V_per_m2": 0.28, "asymmetry": 0.21, "Vzz_axis": "along b", "isotope": "7Li", "quadrupole_coupling_size_MHz": 0.272, "highest_NQR_line_MHz": 0.137}, "Li2": {"Vzz_1e21_V_per_m2": 0.08, "asymmetry": 0.63, "Vzz_axis": "along a", "isotope": "7Li", "quadrupole_coupling_size_MHz": 0.078, "highest_NQR_line_MHz": 0.042}, "Li3": {"Vzz_1e21_V_per_m2": 0.05, "asymmetry": 0.26, "Vzz_axis": "along c", "isotope": "7Li", "quadrupole_coupling_size_MHz": 0.045, "highest_NQR_line_MHz": 0.023}, "Li4": {"Vzz_1e21_V_per_m2": -0.07, "asymmetry": 0.38, "Vzz_axis": "along b", "isotope": "7Li", "quadrupole_coupling_size_MHz": 0.066, "highest_NQR_line_MHz": 0.034}, "Li5": {"Vzz_1e21_V_per_m2": -0.11, "asymmetry": 0.09, "Vzz_axis": "towards a neighbouring Ge", "isotope": "7Li", "quadrupole_coupling_size_MHz": 0.106, "highest_NQR_line_MHz": 0.053}, "Li6": {"Vzz_1e21_V_per_m2": 0.21, "asymmetry": 0.21, "Vzz_axis": "towards a neighbouring Li", "isotope": "7Li", "quadrupole_coupling_size_MHz": 0.204, "highest_NQR_line_MHz": 0.103}, "Ge1": {"Vzz_1e21_V_per_m2": 11.8, "asymmetry": 0.21, "isotope": "73Ge", "quadrupole_coupling_size_MHz": 56.0, "highest_NQR_line_MHz": 9.3}, "Ge2": {"Vzz_1e21_V_per_m2": 3.04, "asymmetry": 0.1, "isotope": "73Ge", "quadrupole_coupling_size_MHz": 14.4, "highest_NQR_line_MHz": 2.4}}}, "ground_state": {"method": "r²SCAN", "program": "dft", "energy_above_hull_meV_per_atom": 19, "magnetic_order": "none"}, "notes_on_the_results": {"notes": ["At Li2, a coarser mesh of k-points changes the gradient by 7%.", "At Ge1 and Ge2, a coarser mesh of k-points may change the gradient by up to a quarter, or by 0.04 × 10²¹ V/m² where it is small.", "The remaining notes are on the crystal's structure and ground state.", "Another structure of this formula, one built by analogy with a form of Li₇Pb₂, in space group P-3m1, lies 9 meV per atom below the crystal."]}, "run_times": {"this_property": ["r²SCAN single point with electric field gradients, 2 runs (18 atoms): 11 s (324 k-points) and 12 s (686 k-points) on 16 vCPUs (AMD EPYC)."]}}